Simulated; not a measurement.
{"film": "amorphous InGaZnO₄ (cooled at 3 K/ps)", "defect": "two H in an oxygen vacancy", "method": "Plane-wave PAW DFT in VASP 6.6.1, with the potentials In_d, Ga_d_GW, Zn, O and H, at 450 eV, in a periodic amorphous cell of about 72 metal atoms, made self-consistent at the one k-point (¼, ¼, ¼). Each run begins with a rough one in PBEsol, which in a charged cell gives a BRMIX warning, as it starts from neutral atoms. Every run is a single point at a structure that r²SCAN relaxed in our DFT code, in a cell that a learned potential had quenched. A defect's structure is a minimum from a search about one site. It needn't be the lowest there, nor its charge the stable one. The cell has one defect for about 100 O, and a uniform background cancels any charge. Its O are matched to the perfect film's by the least movement, which also names any vacant site, and a distance from the defect is from the nearest of that site and its H. r²SCAN and LAK are meta-GGAs, and HSE06 is a screened hybrid. A quadrupole coupling, as NMR sees it, is C_Q = eQV_zz/h, where V_zz is the largest principal value in size of the electric field gradient at the nucleus, with the atoms at rest and no spin. η is that tensor's asymmetry, from 0 to 1, and near 1 the sign of C_Q means little. Q is 2.85783 for ²H, −25.58 for ¹⁷O, 772 for ¹¹⁵In, 107 for ⁷¹Ga and 122 for ⁶⁷Zn, in mb (Pyykkö, Mol. Phys. 116, 1328, 2018), the last good to 8%. The cores are frozen, so their polarisation is left out. The atoms described are any H, any hydroxyl's O, the nearest metal to any H on metal and, where electrons are trapped, the nearby metal or pair of metals whose spheres gain most s electrons in r²SCAN. Beside an H, those must also match the metals that hold the electrons in our DFT code. If that leaves no O or no metal, the most changed one is added, which is that within 4 Å whose 1s level the defect moves most, up or down. In, Ga and Zn count as bonded to O within 2.65, 2.35 and 2.5 Å, and to H within 2.45, 2.2 and 2.25, and H to O within 1.3.", "film's_making": "The film is modelled by 8 cubic, periodic and stoichiometric cells of 168 atoms, with no surface and no hydrogen of their own. A learned potential cooled each from a melt, at 3 K/ps from 1,900 to 700 K, at no pressure. r²SCAN relaxed the cells to zero pressure, though a cube keeps a shear stress of about 1 GPa, and aged them: it put a vacancy (neutral, and +2) or a proton at each O, or a hydride beside each metal atom, relaxed, undid that and relaxed again, and kept any form that was over 0.04 eV lower with no O–O or metal–metal bond. A wider search can still find lower ones. A sputtered or ALD film isn't made so, and its structure may differ.", "known_errors": "Against PySCF's r²SCAN with all electrons in 11 small molecules, the gradients at In, Ga and Zn were on average 10 to 12% too small with the usual potentials, and 2 to 4% with semicore ones, which free the next s and p shells. With either they were about 4% too small at O, and 3% too large at H. In four cells of amorphous InGaZnO₄, semicore potentials raised In's by 10%, Ga's by 9% and Zn's by 4%. No value here is corrected for that. In five defects' cells with the usual potentials, a cutoff of 600 eV or four k-points moved an element's in r²SCAN by under 1% on average. No larger cell was tried, and no second code has repeated a film.", "lab_check": "Against seven measured couplings of Zn, Ga and O in crystalline oxides and hydroxides, r²SCAN's median miss was 20%, which misses our bar of 15%, LAK's 20% and HSE06's 18%. r²SCAN's were 20 to 26% too small at three Ga, 43% at the one Zn, and up to 17% too large at three O. With semicore potentials, which we tried afterwards, its median miss was 18%. We found none at In or H, or in a film.", "series": "Quadrupole couplings: pairs of H in oxygen vacancies in amorphous InGaZnO₄ (cooled at 3 K/ps)", "cell": {"name": "cell 1, site 100", "atoms_with_no_defect": "In24 Ga24 Zn24 O96", "side_Å": 12.86, "film's_density_g/cm³": 5.88}, "charge": "0", "hydrogen_is": "two H on metals", "metals_about_the_vacant_site_in_the_perfect_film": "Ga3", "atoms_within_4_Å_of_the_defect_or_described_below,_by_their_numbers_in_this_cell,_xyz_in_Å": "the vacant site: -0.09 0.38 -0.12; H 167: 0.00 0.00 0.00; H 168: -1.45 -1.80 -0.40; Ga 45: 0.75 0.02 -1.41; In 6: -1.32 -2.41 -2.10; Zn 68: -1.86 -1.98 1.40; Ga 24: -1.32 2.03 0.06; O 91: -0.18 1.85 -1.64; Ga 46: 1.46 -1.66 1.03; O 138: 0.04 -2.74 1.35; O 129: 2.05 0.04 1.40; O 120: 1.72 -1.73 -0.81; O 112: -3.37 -1.90 -2.19; O 85: -3.55 -1.04 1.00; Zn 56: -3.81 -0.49 -0.84; O 126: 0.21 2.73 1.30; O 110: -0.72 -4.35 -1.50; O 131: -2.71 1.14 -1.07; O 137: -0.31 -0.60 -2.86; Ga 47: 1.48 1.63 2.02; O 81: -2.16 1.77 1.71; O 136: 2.24 0.83 -2.22; O 96: -2.13 -3.77 2.28; In 17: 0.34 -4.63 0.24; In 12: -1.73 1.09 -3.04; O 99: -1.71 -0.94 3.08; O 115: -1.40 3.89 -0.54; O 124: 0.56 1.16 3.62; In 10: 1.54 2.96 -2.48; Zn 71: -4.29 -3.60 -2.33; O 74: -1.36 -3.31 -4.10", "about_this_form": ["The film doesn't go back once this defect is undone, so its changes include a lasting rearrangement."], "nuclei": [{"nucleus": "²H of atom 167", "is": "an H on metal", "neighbours_(and_how_many_O_each_metal_has)": "Ga at 1.60 Å (4 O); nearest O at 2.48 and 2.48 Å", "C_Q_MHz": {"r²SCAN": 0.06, "LAK": 0.063, "HSE06": 0.062}, "η": {"r²SCAN": 0.3, "LAK": 0.3, "HSE06": 0.3}}, {"nucleus": "²H of atom 168", "is": "an H on metal", "neighbours_(and_how_many_O_each_metal_has)": "In at 1.81 Å (4 O), Zn at 1.85 Å (4 O); nearest O at 2.48 and 2.63 Å", "C_Q_MHz": {"r²SCAN": 0.065, "LAK": 0.067, "HSE06": 0.067}, "η": {"r²SCAN": 0.03, "LAK": 0.03, "HSE06": 0.05}}, {"nucleus": "¹⁷O of atom 137", "is": "the most changed O within 4 Å", "neighbours_(and_how_many_O_each_metal_has)": "Ga at 1.91 Å (4 O), In at 2.20 Å (4 O), In at 2.22 Å (6 O), In at 2.25 Å (5 O)", "from_the_defect_Å": 2.92, "in_the_perfect_film": "Ga at 1.90 Å (5 O), In at 2.13 Å (4 O), In at 2.23 Å (5 O), In at 2.23 Å (6 O)", "moved_from_there_Å": 0.1, "in_the_perfect_film_in_r²SCAN": {"C_Q_MHz": -3.01, "η": 0.96}, "C_Q_MHz": {"r²SCAN": 2.51, "LAK": 2.41, "HSE06": 2.57}, "η": {"r²SCAN": 0.99, "LAK": 0.95, "HSE06": 0.99}}, {"nucleus": "⁷¹Ga of atom 45", "is": "the nearest metal to an H on metal", "neighbours": "O at 1.88, 1.91, 2.06 and 2.08 Å; H at 1.60 Å; nearest metal Ga at 3.05 Å", "from_the_defect_Å": 1.58, "in_the_perfect_film": "O at 1.89, 1.89, 1.90, 1.94 and 2.10 Å; nearest metal Ga at 2.78 Å", "moved_from_there_Å": 0.54, "in_the_perfect_film_in_r²SCAN": {"C_Q_MHz": -11.3, "η": 0.25}, "C_Q_MHz": {"r²SCAN": -25.2, "LAK": -25.4, "HSE06": -25.9}, "η": {"r²SCAN": 0.29, "LAK": 0.3, "HSE06": 0.3}}, {"nucleus": "¹¹⁵In of atom 6", "is": "the nearest metal to an H on metal", "neighbours": "O at 2.12, 2.12, 2.19 and 2.20 Å; H at 1.81 Å; nearest metal Zn at 3.21 Å", "from_the_defect_Å": 1.81, "in_the_perfect_film": "O at 2.06, 2.07, 2.11 and 2.13 Å; nearest metal Ga at 3.15 Å", "moved_from_there_Å": 0.31, "in_the_perfect_film_in_r²SCAN": {"C_Q_MHz": -191, "η": 0.97}, "C_Q_MHz": {"r²SCAN": 214, "LAK": 213, "HSE06": 226}, "η": {"r²SCAN": 0.74, "LAK": 0.76, "HSE06": 0.75}}], "other_atoms_within_4_Å": {"columns": "the atom (and its neighbours), its distance from the defect in Å, C_Q in MHz in the perfect film in r²SCAN, the same here in r²SCAN, LAK and HSE06, and η here in r²SCAN", "rows": ["Zn 68 (4 O and 1 H, was 4 O) 1.85 -14.1 -13.9 -14.4 -14.6 0.95", "Ga 24 (5 O) 2.07 -13.1 21.4 21.8 22.3 0.89", "O 91 (In2Ga2) 2.11 4.21 -2.18 -2.14 -2.23 0.34", "Ga 46 (4 O) 2.44 -26.0 23.5 23.7 24.3 0.74", "O 138 (InGa2Zn, was InGaZn) 2.48 4.69 3.76 3.67 3.88 0.70", "O 129 (Ga2Zn) 2.48 4.75 -4.36 -4.12 -4.54 0.44", "O 120 (Ga3) 2.57 4.79 5.25 4.96 5.42 0.43", "O 112 (InZn3) 2.63 2.67 -1.53 -1.49 -1.52 0.71", "O 85 (InGaZn2, was GaZn2) 2.64 3.32 2.33 2.17 2.40 0.52", "Zn 56 (4 O) 2.74 13.5 12.2 12.5 12.4 0.83", "O 126 (InGa2Zn) 2.77 -2.69 -2.70 2.62 -2.82 0.97", "O 110 (In2Zn) 2.87 5.76 4.59 4.17 4.88 0.89", "O 131 (InGaZn2) 2.88 -2.29 -2.63 -2.54 -2.66 0.57", "Ga 47 (4 O) 2.93 22.6 18.2 18.2 19.0 0.71", "O 81 (In2Ga) 3.10 -5.05 -5.31 -5.00 -5.54 0.59", "O 136 (InGa2, was In2Ga2) 3.16 3.48 3.68 3.38 3.89 0.46", "O 96 (GaZn2) 3.39 -4.33 -4.41 -4.15 -4.61 0.76", "In 17 (5 O) 3.41 -201 -239 -236 -253 0.34", "In 12 (6 O) 3.43 -191 -157 -154 -167 0.67", "O 99 (InZn2) 3.59 3.48 4.08 3.69 4.32 0.39", "O 115 (InGa2Zn) 3.77 -2.88 -2.48 -2.45 -2.52 0.72", "O 124 (InGaZn2) 3.84 -2.90 -2.97 -2.90 -3.01 0.62", "In 10 (5 O) 3.86 -318 -281 -277 -300 0.31", "Zn 71 (4 O) 3.88 -24.0 -22.3 -22.4 -23.6 0.27", "O 74 (InGa2Zn, was InGa2) 4.00 4.05 3.72 3.49 3.89 0.28"]}, "run_times": ["r²SCAN ground state, with core levels and field gradients, in VASP, 2 runs (168 to 169 atoms): 471 to 663 s each on 16 vCPUs (Intel Xeon).", "LAK ground state, with core levels and field gradients, in VASP (169 atoms): 1,076 s on 16 vCPUs (AMD EPYC).", "HSE06 ground state, with core levels and field gradients, in VASP (169 atoms): 4,299 s on 16 vCPUs (AMD EPYC)."]}